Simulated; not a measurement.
{"formula": "CrMnAs", "space_group": "P4/nmm", "property": "surface energy and work function", "of": {"face": "(1 0 1)", "terminations": ["Mn, with Cr at 0.51 Å beneath it as cut", "Mn, with Cr at 0.51 Å beneath it as cut"]}, "method": {"name": "r²SCAN on a slab", "program": "dft", "known_error": "In our r²SCAN tests on four faces of Fe and Ni, work functions were 0.25 to 1.0 eV too low, and Fe's mean surface energy matched measurement; other magnets' are untested."}, "notes": ["The slab was started in the crystal's magnetic order, and no other was tried at the face.", "The surface stress is rough: in our test on one face of a metal, it went from 0.8 to 1.9 N/m with the mesh and the thickness.", "The moments are sizes, for each element's outermost atoms, however deep those lie. Each is within a sphere whose radius is about 0.4 of its atom's shortest bond, so a change in that bond at the face changes the value by that alone.", "The cut breaks 20.7 Cr–Mn (2.87 to 2.96 Å), 13.8 Mn–As (2.78 Å), 6.9 Cr–As (2.56 Å) and 6.9 Cr–Cr (2.75 Å) bonds per nm², for the two new faces together.", "The slab's two sides end in the same planes, but their atoms may lie differently, so its energy and stress are their means, and any pair of numbers has one for each.", "The slab is bare and stoichiometric. A learned potential (PET-OMat) chose its cut and starting positions, from which r²SCAN relaxed it. A reconstruction may have been missed, and no other thickness was tried.", "The remaining notes are on the crystal's structure and ground state.", "r²SCAN puts the magnetic metals Cr, Fe and Co too low in energy beside many of their compounds, so one that has been made can seem unstable, most of all where that element is among its competing phases.", "r²SCAN can give a metal moments that are too large, or that the real one lacks, and can choose the wrong order.", "r²SCAN's large moments on Cr or Mn made several metals' volumes over 5% too large in our tests."], "caution": "Some of these results are doubtful; see the notes after them.", "values": {"mean_surface_energy_J_per_m2": 1.07, "work_function_eV": [4.48, 4.17], "mean_tensile_surface_stress_averaged_over_directions_N_per_m": 0.4, "outer_atoms_move_out_from_slab_middle_A": [{"Mn": -0.97}, {"Mn": -1.0}], "moment_within_spheres_of_topmost_atoms_μB": [{"Mn": 3.78, "Cr": 3.25}, {"Mn": 3.92, "Cr": 3.36}], "their_moment_within_spheres_in_the_crystal_μB": [{"Mn": 4.0, "Cr": 3.13}, {"Mn": 4.0, "Cr": 3.13}]}, "structure": {"origin_choice": 2, "cell": {"a": 3.883, "c": 6.407}, "sites": [["Cr", "2a", 0.75, 0.25, 0], ["Mn", "2c", 0.25, 0.25, 0.3387], ["As", "2c", 0.25, 0.25, 0.733]], "relaxed_in": "r²SCAN", "starting_structure": "a calculated one from the Open Quantum Materials Database", "slab": {"atoms": 48, "thickness_A": 13.3, "surface_cell": {"a": 7.5, "b": 7.72, "gamma": 90.0}}}, "ground_state": {"method": "r²SCAN", "program": "dft", "energy_above_hull_meV_per_atom": 33, "magnetic_order": "antiferromagnetic"}, "notes_on_the_results": {"notes": ["Relaxing forms new Cr–Mn bonds of 2.66 Å in place of severed ones, and doubles the face's cell.", "It moves As atoms by up to 1.9 Å, so the values are of a face that has rearranged, and may no longer end as it was cut.", "The remaining notes are on the crystal's structure and ground state.", "In its magnetic order, a distortion strains the crystal by up to 0.5% and shifts atoms by up to 0.05 Å, which is averaged out in the structure that is given."]}, "run_times": {"this_property": ["The learned potential PET-OMat, first guess at the structure, which DFT may not use (6 atoms): 13 s on 4 vCPUs (AMD EPYC).", "The learned potential PET-OMat, screening and relaxations of candidate slabs, 3 runs (at most 96 atoms): from 54 s to 2.0 min (both of those: 1 face) on 16 vCPUs, summing to 4.8 min.", "r²SCAN relaxation in a fixed cell, 3 runs (spin-polarised, cell with vacuum): from 33 s (12 atoms, 100 k-points, 6 steps) to 7.7 min (48 atoms, 25 k-points, 8 steps) on 16 vCPUs (AMD EPYC), summing to 9.3 min.", "r²SCAN single point, 6 runs (spin-polarised): from 28 s (6 atoms, 2,142 k-points) to 4.7 min (48 atoms, 56 k-points, cell with vacuum) on 16 vCPUs (AMD EPYC), summing to 8.4 min.", "Together these used 6.0 vCPU-hours.", "These runs were for 3 cuts of its faces together."]}}